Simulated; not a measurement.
{"formula": "ThTiAsO", "space_group": "P4/nmm", "property": "orbital make-up of the electronic states", "method": {"name": "r²SCAN, with Löwdin's projections of the states", "program": "our DFT code", "known_error": "In our tests on 61 crystals, our DFT code and VASP agreed within 0.05 eV on a centre and 1 point on a share nine times in ten, but another choice of orbitals often changes a share by 10 to 60% of itself, and typically moves a centre by 0.1 eV, or by 0.3 for an early metal's d and 0.7 for a metal's p."}, "notes": ["Our DFT code projects the states on free atoms' orbitals, made orthogonal by Löwdin's method, and our own script averages over energy, so counts and shares are approximate.", "A shell's centre is the mean energy of the middle 80% of its filled states, over all its element's atoms, and its marks are the means around their 10% and 90% points. Its count includes its share of the bonds, so a formally empty shell has one too.", "What a shell has below the lowest energy that is counted, as in the 2s bands of N, O and F, is left out, so its count can be short.", "Energies are from the Fermi level, and states are counted down to −12 eV, or −17 for As 4s. A shell may have gaps between its marks, so its centre is a mean and needn't be a level. Weight in a distant band can pull a mark far out, and the centre too.", "Densities of states are of both spins, and are converged to about 5%, except beside narrow peaks and in dips. Those at the Fermi level are averaged over about 0.1 eV, so beside a steep edge they take in its tail.", "The rest of the states lies in shells that aren't named, such as most elements' outer s, or in no orbital, as between the atoms. Most metals' empty p shells aren't projected on, so their neighbours' counts and shares take in part of that weight.", "The d shell of Th is wide enough to take in part of the neighbours' states, so its weight in the filled states and at the Fermi level can be too high.", "The f shell of Th is empty in the free atom, so its count is mixed in from other states, and its weight in the filled states and at the Fermi level depends much on the projection.", "These states are calculated without spin–orbit coupling, which would split Th 5f and Th 6d.", "The remaining notes are on the crystal's structure and ground state.", "r²SCAN can give a metal moments that are too large, or that the real one lacks, and can choose the wrong order."], "caution": "The crystal's structure or ground state is in some doubt; see the notes after the results.", "structure": {"origin_choice": 2, "cell": {"a": 3.96, "c": 9.129}, "sites": [["Th", "2c", 0.25, 0.25, 0.3523], ["Ti", "2a", 0.75, 0.25, 0], ["As", "2c", 0.25, 0.25, 0.806], ["O", "2b", 0.75, 0.25, 0.5]], "relaxed_in": "r²SCAN", "starting_structure": "a calculated one from the Open Quantum Materials Database"}, "values": {"filled_shells": {"Th 6d": {"electrons_per_atom": 1.9, "centre_eV": -4.78, "lower_mark_eV": -8.6, "upper_mark_eV": -0.9}, "Th 5f": {"electrons_per_atom": 0.6, "centre_eV": -3.78, "lower_mark_eV": -6.5, "upper_mark_eV": -0.5}, "Ti 3d": {"electrons_per_atom": 3.0, "centre_eV": -1.57, "lower_mark_eV": -4.3, "upper_mark_eV": -0.3}, "As 4s": {"electrons_per_atom": 1.5, "centre_eV": -11.59, "lower_mark_eV": -11.9, "upper_mark_eV": -10.4}, "As 4p": {"electrons_per_atom": 3.8, "centre_eV": -3.56, "lower_mark_eV": -5.1, "upper_mark_eV": -2.6}, "O 2p": {"electrons_per_atom": 4.6, "centre_eV": -5.9, "lower_mark_eV": -6.8, "upper_mark_eV": -4.3}}, "states_at_the_fermi_level_per_eV_per_atom": 0.19, "mean_states_per_eV_per_atom_in_ranges_from_the_fermi_level": {"−1.5 to 0 eV": 0.5, "−0.3 to 0 eV": 0.28, "0 to 0.3 eV": 0.31, "0 to 1.5 eV": 0.61}, "shares_at_the_fermi_level_percent": {"Ti 3d": 65, "Th 6d": 13, "Th 5f": 11, "As 4p": 4, "O 2p": 1, "the rest": 6}, "states_at_the_fermi_level_per_eV_per_atom_of_its_element": {"Th 6d": 0.098, "Th 5f": 0.086, "Ti 3d": 0.49, "As 4s": 0.001, "As 4p": 0.032, "O 2p": 0.007}}, "ground_state": {"method": "r²SCAN", "program": "our DFT code", "energy_above_hull_meV_per_atom": 18, "magnetic_order": "antiferromagnetic"}, "notes_on_the_results": {"notes": ["Within 1.5 eV of the Fermi level the density of states, per eV and atom and averaged over about 0.1 eV, is highest (1.25) at the upper end of that range. Unaveraged, it is under 0.002, as in a gap or a very light band, from about −1.92 to −1.47 eV.", "The remaining notes are on the crystal's structure and ground state.", "In its magnetic order, a distortion shifts atoms by up to 0.01 Å, which is averaged out in the structure that is given.", "The ground state's bands, in r²SCAN, touch or overlap only slightly, and that functional can close a real gap."]}, "run_times": {"this_property": ["Our DFT code, r²SCAN single point with density of states (16 atoms, 180 k-points, 1,224-point k-mesh for the density of states, spin-polarised): 2.9 min on 16 vCPUs (Intel Xeon)."]}}